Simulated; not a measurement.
{"formula": "Cr2Ni3Rh4", "space_group": "C2/m", "property": "plasma frequency and Fermi velocity", "method": {"name": "r²SCAN", "program": "The DFT code and BoltzTraP2 26.3.1", "known_error": "In our tests on 28 metals, its plasma frequencies missed the measured ones by 13% in the median and were mostly too high, most of all in the magnets Fe and FeSn, at 1.7 and 2.6 times the measured."}, "notes": ["BoltzTraP2 interpolated the bands from 11740 irreducible k-points. The sums over the Fermi surface are at 300 K, without spin–orbit coupling. The plasma frequency is Drude's, unscreened. All electrons are taken to have one mean free path λ, which isn't calculated. Correlations that make electrons heavier are left out.", "These are the figures of the magnetic order that is given, and can change much with that order.", "The remaining notes are on the crystal's structure and ground state.", "r²SCAN puts the magnetic metals Cr, Fe and Co too low in energy beside many of their compounds, so one that has been made can seem unstable, most of all where that element is among its competing phases.", "r²SCAN can give a metal moments that are too large, or that the real one lacks, and can choose the wrong order."], "values": {"plasma_frequency_eV": 4.03, "rms_fermi_velocity_1e5_m_per_s": 3.01, "resistivity_times_mean_free_path_1e-16_ohm_m2": 10.0, "lowest_plasma_frequency_eV": 3.61, "highest_plasma_frequency_eV": 4.32, "resistivity_times_mean_free_path_along_best_axis_1e-16_ohm_m2": 9.05, "resistivity_times_mean_free_path_along_worst_axis_1e-16_ohm_m2": 12.4, "spin_polarisation_of_current_percent": 33}, "structure": {"cell": {"a": 8.166, "b": 3.726, "c": 7.836, "beta": 107.01}, "sites": [["Cr", "4i", 0.333, 0, 0.781], ["Ni", "2a", 0, 0, 0], ["Ni", "4i", 0.3356, 0, 0.4484], ["Rh", "4i", 0.007, 0, 0.3391], ["Rh", "4i", 0.3361, 0, 0.1129]], "relaxed_in": "r²SCAN", "starting_structure": "a calculated one from the Alexandria database"}, "ground_state": {"method": "r²SCAN", "program": "dft", "energy_above_hull_meV_per_atom": 57, "magnetic_order": "ferrimagnetic"}, "notes_on_the_results": {"notes": ["The plasma frequency is 4.32 eV at 8° from the normal to the bc plane, 4.13 along b and 3.61 at 8° from c, with a root mean square of 4.03.", "The resistivity times λ is 9.05 × 10⁻¹⁶ Ω m² at 7° from the normal to the bc plane, 9.28 along b and 12.4 at 7° from c, with a harmonic mean of 10.0.", "The mean plasma frequency is 3.29 eV for the majority spin and 2.33 eV for the minority spin, which add in squares. In these sums the two spins have 0.69 and 0.18 states per eV and atom, with root-mean-square velocities of 2.76 and 3.79 × 10⁵ m/s. With one relaxation time, the current's spin polarisation is 33%, in favour of the majority spin."]}, "run_times": {"this_property": ["r²SCAN single point with band energies, 44 runs (9 atoms, 768 k-points, spin-polarised): from 24 s (bands at 180 k-points) to 56 s (bands at 446 k-points) on 16 vCPUs (AMD EPYC), summing to 27 min.", "BoltzTraP2, band interpolation and Boltzmann transport, 3 runs (9 atoms, 18 bands): from 7 s (180 irreducible k-points) to 14 s (1,334 irreducible k-points) on 4 vCPUs (AMD EPYC), summing to 28 s.", "BoltzTraP2, band interpolation and Boltzmann transport, 2 runs (9 atoms, 18 bands): 1.8 min (4,016 irreducible k-points) and 9.4 min (11,740 irreducible k-points) on 32 vCPUs.", "Together these used 13 vCPU-hours."]}}